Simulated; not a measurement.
{"formula": "RbKUF6", "space_group": "P-31c", "property": "magnetic ordering temperature, exchange couplings and magnons", "method": {"name": "r²SCAN+U (U = 1 eV on uranium) fit to collinear orders' energies, with a classical Monte Carlo", "program": "The DFT code and UppASD 6.0.2", "known_error": "Our tests had too few crystals with such spins to give its error."}, "notes": ["These values belong to the calculated collinear order, which may well not be the real one, and another order would have others.", "The couplings are from the energies of collinear orders, with the relaxed crystal held. 10 runs were made, in cells of up to 36 atoms. The k-meshes have 12 to 24 points. The order's distortion, which is averaged out of the structure, is left out of these runs too. It lowers the calculated order, so the model can understate that order's stability and its ordering temperature.", "The remaining notes are on the crystal's structure and ground state.", "The ground state's moments on uranium are the spins alone, without the orbital moments that spin–orbit coupling brings. The real moments on uranium, and their order, may be quite different, or they may vanish.", "In our tests on UO₂, CeO₂ and CeF₃, the gap in r²SCAN+U was about 1 to 3 eV too narrow (against the measured gaps in Chen and Kaltsoyannis, J. Phys. Chem. C 126, 11426, 2022; Lukens et al., Chemical Science, 2023; and Itoh et al., Journal of Luminescence, 2009).", "With spin–orbit coupling a gap in r²SCAN+U is usually too narrow, so it needn't be nearer the real one than the gap without.", "r²SCAN+U can choose the wrong magnetic order, or give one to a crystal that really has none."], "caution": "Some of these results are doubtful; see the notes after them.", "values": {"curie_temperature_K": null}, "structure": {"cell": {"a": 6.678, "c": 10.262}, "sites": [["Rb", "2b", 0, 0, 0], ["K", "2c", "1/3", "2/3", 0.25], ["U", "2d", "2/3", "1/3", 0.25], ["F", "12i", 0.0514, 0.3906, 0.6379]], "relaxed_in": "r²SCAN+U (U = 1 eV on uranium)", "starting_structure": "a calculated one from the Alexandria database"}, "ground_state": {"method": "r²SCAN+U", "program": "dft", "energy_above_hull_meV_per_atom": 93, "magnetic_order": "ferromagnetic", "kind_of_order_is_decided_in_this_method": false}, "notes_on_the_results": {"notes": ["The fit is too poor for any of the figures below to be given as a value. Such a misfit comes from couplings of more than two spins, from orbitals that are filled differently in different orders, or from longer couplings than could be fitted.", "They are fitted to E = −Σ J e·e over pairs of unit vectors, so a positive J favours parallel spins. There are 3 couplings, out to 9.3 Å, which take in those of longer bonds. Of the couplings, 2 are too small to tell from none, and taken as none. The fit misses the energies by 0.00 meV per spin, where those energies span 0.01 meV per spin. The spins are U 2.0 μB, by the orders' net moments. Spin–orbit coupling is left out, and the functional describes the f moments of U badly, so what follows may be far from the truth.", "No coupling reaches 0.01 meV, so its spins are as good as free, and there are no values.", "The remaining notes are on the crystal's structure and ground state.", "The magnetic order is undecided, since the lowest states are too close to rank with confidence.", "An order of the f orbitals strains the crystal by up to 0.9% and shifts atoms by up to 0.03 Å, which is averaged out in the structure that is given."]}, "run_times": {"this_property": ["r²SCAN+U single point, 3 runs (spin-polarised): from 69 s (18 atoms, 24 k-points) to 2.5 min (36 atoms, 12 k-points) on 4 vCPUs (Intel Xeon), summing to 5.4 min.", "r²SCAN+U single point, 7 runs (36 atoms, 12 k-points, spin-polarised): 32 to 84 s each on 16 vCPUs (Intel Xeon), summing to 6.2 min.", "Together these used 2.0 vCPU-hours."]}}